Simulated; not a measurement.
{"formula": "FrCuBr3", "space_group": "I4/mmm", "property": "spin–orbit splittings at the band edges", "method": {"name": "r²SCAN with spin–orbit coupling", "program": "dft", "known_error": "In our tests on 11 semiconductors with no atom heavier than tellurium, r²SCAN's split-off energies were typically 5% under the measured ones (in Carrier and Wei, arXiv:cond-mat/0403409), while its gaps are usually too narrow, and its spin splittings have had only one test against measurement (Sakano et al., arXiv:1205.3005)."}, "notes": ["The bands, and so the gap, were made self-consistent with spin–orbit coupling, with no atom moved.", "The crystal has an inversion, which with time reversal keeps every level twofold, so no band's spins are split.", "Coordinates of k are in the reciprocal axes of the conventional cell.", "The remaining notes are on the crystal's structure and ground state.", "Nearly all the compounds of Fr from which the hull is built are copies of like elements' compounds, so a missing competing phase is likelier than usual."], "caution": "The crystal's structure or ground state is in some doubt; see the notes after the results.", "structure": {"cell": {"a": 7.413, "c": 11.066}, "sites": [["Fr", "4d", 0, 0.5, 0.25], ["Cu", "2a", 0, 0, 0], ["Cu", "2b", 0, 0, 0.5], ["Br", "4e", 0, 0, 0.2089], ["Br", "8h", 0.2722, 0.2722, 0]], "relaxed_in": "r²SCAN+rVV10", "starting_structure": "a guess, made by putting other elements into another crystal's structure, with its cell estimated from like compounds, by learned potentials and a fit to DFT's volumes"}, "values": {"r²SCAN_gap_without_the_coupling_eV": 0.17, "r²SCAN_gap_with_the_coupling_eV": 0.17, "valence_top_at": "near k = (0.35, 0, 0.01)", "conduction_bottom_at": "near k = (0.49, 0, 0)", "valence_spin_splitting_meV": 0, "valence_spin_splitting_coefficient_α_eV_Å": 0, "conduction_spin_splitting_meV": 0, "conduction_spin_splitting_coefficient_α_eV_Å": 0}, "ground_state": {"method": "r²SCAN+rVV10", "program": "dft", "energy_above_hull_meV_per_atom": 0, "magnetic_order": "none"}, "notes_on_the_results": {"notes": ["Without the coupling, neither edge is a threefold level that lies clear of the other bands, so no split-off energy is given.", "The remaining notes are on the crystal's structure and ground state.", "In r²SCAN+rVV10, a gap as narrow as this crystal's is often half the real one, or less."]}, "run_times": {"this_property": ["r²SCAN single point, 2 runs (10 atoms): 14 s (3×3×3 k-mesh) and 33 s (5×5×5 k-mesh) on 4 vCPUs (Intel Xeon).", "r²SCAN single point with band energies, 4 runs (10 atoms, 75 k-points): from 8 s (bands at 14 k-points) to 32 s (bands at 24 k-points) on 4 vCPUs, summing to 70 s.", "r²SCAN+SOC single point with band energies (10 atoms, 75 k-points, with a search for the band edges over many further k-points): 2.6 min on 16 vCPUs (Intel Xeon).", "Together these used 49 vCPU-minutes."]}}